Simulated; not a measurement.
{"reaction": "ZnCl(NC4H8) → ZnCl + NC4H8", "what": "Loss of NC4H8 from chloro(pyrrolidino)zinc as a radical, in the gas", "ligands": {"NC4H8": "pyrrolidino"}, "about": "Each species is calculated as one uncharged molecule in vacuum, in its lowest form found, whatever its form in a real solid, liquid or vapour. Molecules are chosen to fill series, and some have never been made.", "series": ["Loss of X from ZnClX as a radical, in the gas"], "method": {"program": "The DFT code, in Gaussian basis sets, with all electrons and scalar relativity (X2C).", "structures": "Shapes, conformers and spins were searched with the learned potential OrbMol-v2. The lowest few of each spin were then relaxed in PBE0-D3(BJ), which also gave the harmonic vibrations. That used x2c-TZVPPall on C and H, and the energies' basis on other atoms.", "energies": "Single points on those structures, each with a search for lower electronic states, in x2c-TZVPPall (quadruple zeta from K on) with added diffuse functions, and with no counterpoise correction. Open shells are unrestricted, and so is a singlet where that lowers it. Each species has the spin that is lowest in ωB97M-V, which is the main method. ωB97M(2) is a double hybrid.", "CCSD(T)": "On restricted Hartree–Fock orbitals, in x2c-TZVPPall, plus MP2's change on going to x2c-QZVPPall with added diffuse functions. Hf to Hg instead have cc-pwCVTZ-PP and cc-pwCVQZ-PP, with core potentials. The valence is correlated, with any shells just under it, and the rest is frozen. It isn't extrapolated to a complete basis.", "thermal_terms": "An ideal gas at 1 bar, of rigid rotors with PBE0-D3(BJ)'s unscaled harmonic vibrations. The entropy of modes under about 100 cm⁻¹ is damped by Grimme's formula. Only one conformer counts, so entropies and free energies of floppy molecules are rough. All the methods share these terms, and the spin–orbit shift.", "charges_and_bond_orders": "Intrinsic charges and spin populations come from the DFT code's own form of intrinsic atomic orbitals, and bond orders are Wiberg–Mayer indices in similar orbitals.", "spin_orbit_coupling": "Only degenerate radicals' first-order lowering is counted, from their PBE0 orbitals, or for a free atom from the DFT code's built-in PBE atom."}, "check_against_measurements": "This reaction counts as unchecked, as the check had too few cases like it. On 36 measured main-group bond enthalpies (nearly all to H, halogens or alkyls, and none of them to Ga or In), ωB97M-V is off by a mean of 10 kJ/mol (3.1%), and passes the marks that were set beforehand.", "check_of_the_search": "Of 139 random reactions that were searched again, with 2.5 times the effort and other random starts, 0 of 263 species and 2 of 32 saddles came out over 4 kJ/mol lower. The largest fall in a barrier was 41 kJ/mol (13%). The reaction enthalpies moved by a mean of 0.1 kJ/mol (0.04%). That leaves out 1 whose repeat hadn't ended.", "doubts": ["Some of these results are doubtful; see the notes after them."], "products_less_reactants": {"enthalpy_at_298_K_kJ_per_mol": {"ωB97M-V": 270.4, "PBE0-D3(BJ)": 254.9, "r²SCAN-D4": 249.0, "ωB97M(2)": 282.5, "CCSD(T)": 295.5}, "agreement": "The 5 values agree on its sign. They span 46 kJ/mol, or 17% of ωB97M-V's.", "its_parts_kJ_per_mol": {"ωB97M-V electronic energy": 280.1, "spin–orbit shift": 0.0, "PBE0-D3(BJ) zero-point energy": -10.2, "heating to 298 K": 0.4}, "PBE0-D3(BJ)_entropy_at_298_K_J_per_mol_K": 162, "ωB97M-V_Gibbs_energy_at_1_bar_kJ_per_mol": {"298 K": 222, "500 K": 187, "700 K": 151}, "D3(BJ)_dispersion's_part_of_PBE0's_value_kJ_per_mol": 8.0}, "the_broken_bond_in_PBE0-D3(BJ)": {"ligand": "NC4H8", "distances_Å": {"Zn–N": 1.791}, "bond_order": 0.55, "relaxed_force_constant_N_per_m": 329, "ligand's_intrinsic_charge_e": -0.64, "ligand's_Bader_charge_e": -0.49, "electronic_energy_to_part_the_unrelaxed_fragments_kJ_per_mol": 284, "their_relaxation_afterwards_kJ_per_mol": {"the rest": -3, "the ligand": -18}}, "ceilings_on_the_rate": {"method": "A rough ceiling, as no path was searched: the equilibrium constant, times the rate at which the two products would rejoin if every collision of hard spheres 5 Å across did so, and at most kT/h. A barrier to rejoining, a change of spin or the need to line up makes the real rate lower, perhaps by powers of ten. It's the forward rate alone, in the high-pressure limit, so a small molecule at a reactor's pressure can be far slower, and a surface far faster. The rates aren't checked against measurements, and an error of 10 kJ/mol changes one 8-fold at 300 °C. The methods share their entropies, whose error can be tenfold too, and isn't in the spread.", "200 °C": {"log10_of_the_rate_per_s": {"ωB97M-V": -11.4, "PBE0-D3(BJ)": -9.7, "r²SCAN-D4": -9.0, "ωB97M(2)": -12.7, "CCSD(T)": -14.1}, "spread_across_methods_in_powers_of_ten": 5.1, "in_ωB97M-V": {"set_by": "the products' parting", "ΔH_kJ_per_mol": 269, "log10_of_the_prefactor_of_exp(−ΔH/RT)_per_s": 18.4}}, "300 °C": {"log10_of_the_rate_per_s": {"ωB97M-V": -6.1, "PBE0-D3(BJ)": -4.7, "r²SCAN-D4": -4.2, "ωB97M(2)": -7.2, "CCSD(T)": -8.4}, "spread_across_methods_in_powers_of_ten": 4.2, "in_ωB97M-V": {"set_by": "the products' parting", "ΔH_kJ_per_mol": 269, "log10_of_the_prefactor_of_exp(−ΔH/RT)_per_s": 18.4}}, "400 °C": {"log10_of_the_rate_per_s": {"ωB97M-V": -2.4, "PBE0-D3(BJ)": -1.2, "r²SCAN-D4": -0.8, "ωB97M(2)": -3.4, "CCSD(T)": -4.4}, "spread_across_methods_in_powers_of_ten": 3.6, "in_ωB97M-V": {"set_by": "the products' parting", "ΔH_kJ_per_mol": 268, "log10_of_the_prefactor_of_exp(−ΔH/RT)_per_s": 18.4}}}, "species": [{"species": "ZnCl(NC4H8)", "name": "chloro(pyrrolidino)zinc", "formula": "C4H8ClNZn", "spin": "singlet", "starts_relaxed": {"by the learned potential": 24, "by DFT, until clearly higher": 1}, "in_PBE0-D3(BJ)": {"bonds_to_the_centre": [{"ligand": "Cl", "count": 1, "distances_Å": {"Zn–Cl": 2.074}, "bond_order": 0.48, "relaxed_force_constant_N_per_m": 260, "ligand's_intrinsic_charge_e": -0.69}, {"ligand": "NC4H8", "count": 1, "distances_Å": {"Zn–N": 1.791}, "bond_order": 0.55, "relaxed_force_constant_N_per_m": 329, "ligand's_intrinsic_charge_e": -0.64}], "angles_degrees": {"Cl–Zn–N": [176]}, "centre's_charge_e": {"intrinsic": 1.33, "Bader": 1.08}, "dipole_moment_D": 2.35, "highest_filled_level_eV": -6.15, "orbital_gap_eV": 5.27, "zero_point_energy_kJ_per_mol": 315.1, "entropy_at_298_K_J_per_mol_K": 382, "strongest_harmonic_infrared_bands_[cm⁻¹,km/mol]": [[471, 53], [1040, 63], [1088, 52], [2946, 197], [3081, 74]], "atoms_Å": "Zn 0.000 0.000 0.000; Cl -1.590 0.679 1.146; C 3.632 -0.651 -1.721; C 3.110 -2.095 -1.588; C 1.593 -1.940 -1.416; N 1.438 -0.602 -0.882; C 2.373 0.222 -1.621; H 4.163 -0.483 -2.658; H 4.318 -0.416 -0.907; H 3.541 -2.579 -0.711; H 3.354 -2.708 -2.456; H 1.100 -2.053 -2.395; H 1.166 -2.691 -0.747; H 2.007 0.453 -2.634; H 2.559 1.172 -1.116"}}, {"species": "ZnCl", "name": "zinc monochloride", "formula": "ClZn", "spin": "doublet", "⟨S²⟩_in_ωB97M-V": 0.753, "starts_relaxed": {"by the learned potential": 8, "by DFT, until clearly higher": 1}, "in_PBE0-D3(BJ)": {"bonds_to_the_centre": [{"ligand": "Cl", "count": 1, "distances_Å": {"Zn–Cl": 2.141}, "bond_order": 0.5, "relaxed_force_constant_N_per_m": 191, "ligand's_intrinsic_charge_e": -0.76}], "centre's_charge_e": {"intrinsic": 0.76, "Bader": 0.58}, "centre's_intrinsic_spin_population": 0.76, "dipole_moment_D": 2.68, "highest_filled_level_eV": -6.67, "orbital_gap_eV": 3.07, "zero_point_energy_kJ_per_mol": 2.2, "entropy_at_298_K_J_per_mol_K": 244, "strongest_harmonic_infrared_bands_[cm⁻¹,km/mol]": [[376, 42]], "atoms_Å": "Zn 0.000 0.000 0.000; Cl 0.016 0.738 2.009"}}, {"species": "NC4H8", "name": "the neutral radical of the pyrrolidino ligand", "formula": "C4H8N", "smiles": "C1CC[N]C1", "spin": "doublet", "⟨S²⟩_in_ωB97M-V": 0.754}], "notes_on_the_results": {"doubts": ["ωB97M-V's reaction energy is 25 kJ/mol below CCSD(T)'s 305 (both electronic), so the main value is unsure."]}, "run_times": ["search over shapes, conformers and spins, with the learned potential OrbMol-v2, 3 runs (2 to 15 atoms): 15 to 39 s each on 4 vCPUs (AMD EPYC, Intel Xeon).", "PBE0-D3(BJ) relaxations and vibrations, in the DFT code (15 atoms): 140 s on 8 vCPUs (AMD EPYC).", "single points in four functionals, with PBE0's charges and bond orders, in the DFT code (15 atoms): 101 s on 8 vCPUs (AMD EPYC).", "PBE0-D3(BJ) relaxations and vibrations, in the DFT code, 2 runs (2 to 13 atoms): 14 to 39 s each on 4 vCPUs (AMD EPYC).", "single points in four functionals, with PBE0's charges and bond orders, in the DFT code, 2 runs (2 to 13 atoms): 10 to 62 s each on 4 vCPUs (AMD EPYC).", "CCSD(T) in a triple-zeta basis, and MP2 in a quadruple-zeta one, in the DFT code, 2 runs (13 to 15 atoms): 80 to 298 s each on 16 vCPUs (AMD EPYC).", "CCSD(T) in a triple-zeta basis, and MP2 in a quadruple-zeta one, in the DFT code (2 atoms): 9 s on 4 vCPUs (AMD EPYC).", "PBE0-D3(BJ) single points of the two unrelaxed fragments, in the DFT code (13 atoms): 12 s on 4 vCPUs (AMD EPYC)."]}